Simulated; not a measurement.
{"formula": "Na2SrLaF8", "space_group": "I-4m2", "property": "magnetic ground state among collinear orders", "method": {"name": "r²SCAN", "program": "dft", "known_error": "On oxides and halides that come out as metals without a U in our tests, it told rightly whether a magnet has a net moment or is an antiferromagnet in 25 of 44, and gave moments to 32 of 38 that have no magnetic order. Its competing phases and elements may have used any of our builds. Put on one zero, their energies agreed within 0.13 meV per atom in nine of ten, but about one magnetic run in fifty ended in another state."}, "notes": ["The moments are spins alone, and a site's is that within a sphere whose radius is about 0.4 of its atom's shortest bond.", "r²SCAN can give a metal moments that are too large, or that the real one lacks, and can choose the wrong order."], "caution": "Some of these results are doubtful; see the notes after them.", "structure": {"cell": {"a": 5.596, "c": 11.547}, "sites": [["Na", "2a", 0, 0, 0], ["Na", "2c", 0, 0.5, 0.25], ["Sr", "2b", 0, 0, 0.5], ["La", "2d", 0, 0.5, 0.75], ["F", "16j", 0.2455, 0.251, 0.8725]], "relaxed_in": "r²SCAN", "starting_structure": "a calculated one from the Alexandria database"}, "values": {"magnetic_order": "ferromagnetic", "kind_of_order_is_decided_in_this_method": false, "net_moment_μB_per_formula_unit": 1.0, "magnetisation_T": 0.064, "site_moments_μB": {"F": 0.13}, "spin_polarisation_at_fermi_level_percent": -100, "whole_band_gap_of_the_insulating_spin_eV": 7.85, "list_of_orders": [{"order": "parallel spins", "energy_meV_per_magnetic_atom": 0}, {"order": "no moments", "energy_meV_per_magnetic_atom": 9.0}]}, "ground_state": {"method": "r²SCAN", "program": "dft", "energy_above_hull_meV_per_atom": 94}, "notes_on_the_results": {"notes": ["By their coarse meshes of k-points, the list's energies can be several meV off.", "The polarisation is averaged over about 0.1 eV, and is negative since it favours the minority spin.", "The magnetic order is undecided, since a rougher run with opposed spins, which are slight within the atomic spheres, ended near or below parallel spins and wasn't followed up. The values are for the lowest of the other states.", "No state is clearly lower than this one, of those found from seven collinear starts. The list's distances and energies, per F, are from rougher runs with fewer k-points, on the structure relaxed from parallel spins. With the two compared states relaxed and with the full k-points, the best other state lies 8.6 meV per F higher. One rougher run, whose opposed spins are slight within the atomic spheres, ended 1.4 meV per F above parallel spins, and isn't counted among the other states. So parallel spins may lead by less or not at all.", "The ground state's Fermi level lies about 0.2 eV below a gap of about 7.4 eV, with 1 hole between them for every 12 atoms. It is a half-metal, with its gap in the majority spin. The crystal's carriers and moments are those of holes in its anions' p bands. A functional without exact exchange spreads such holes too far, and so can a hybrid on the same symmetric structure. A real crystal would probably trap them, on single anions or in bonds between two, and not be a magnetic metal."]}}